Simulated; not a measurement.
{"formula": "Ga2SbP", "space_group": "I-42d", "property": "large polarons", "method": {"name": "r²SCAN, by Fröhlich's model and Feynman's solution of it, from the band masses, the Born charges and the vibrations at Γ", "program": "dft", "known_error": "In our tests on six simple semiconductors and halides, the electrons' coupling lay within 20% of the value that follows from measurements in five (listed by Devreese, arXiv:cond-mat/0004497) and was half of it in CuCl (whose measured phonon we took from memory), and holes, edges of d or f bands and compounds of Pb, Bi or Po weren't tested."}, "notes": ["Spin–orbit coupling is left out. Where an edge is made of the levels of Sb, other than s levels, it can change that carrier's mass severalfold, and the other values change with the mass.", "Masses are in electron masses, at the polar phonons' energy from each band edge, and α is the Fröhlich coupling. The model leaves out short-range forces, which can trap a carrier whatever its α.", "Here k is in the reciprocal vectors of the cell that is given.", "The remaining notes are on the crystal's structure and ground state.", "The gap in r²SCAN is typically 20 to 30% too narrow, by our tests.", "With spin–orbit coupling a gap in r²SCAN is usually too narrow, so it needn't be nearer the real one than the gap without."], "caution": "Some of these results are doubtful; see the notes after them.", "structure": {"cell": {"a": 5.795, "c": 11.494}, "sites": [["Ga", "8d", 0.2872, 0.25, 0.125], ["Sb", "4a", 0, 0, 0], ["P", "4b", 0, 0, 0.5]], "relaxed_in": "r²SCAN", "starting_structure": "a calculated one from the Alexandria database"}, "values": {"electron_frohlich_coupling": null, "electron_polaron_binding_meV": null, "electron_polaron_mass_m_e": null, "hole_frohlich_coupling": 0.107, "hole_polaron_binding_meV": 4.2, "hole_polaron_mass_m_e": 0.32, "mean_longitudinal_polar_phonon_meV": 39}, "ground_state": {"method": "r²SCAN", "program": "dft", "energy_above_hull_meV_per_atom": 37, "magnetic_order": "none"}, "notes_on_the_results": {"notes": ["ε∞ is 12.23 and ε₀ is 14.0, and 1/ε∞ − 1/ε₀, as a mean over directions, is 0.0104. The longitudinal polar modes that screen most lie between 27 and 46 meV.", "Electrons, at the zone-boundary point k = (0.5, 0.5, 0): the conductivity mass is 0.20, and α uses ⟨√m⟩² = 0.21, over 2 bands. Summed over the polar modes, α is 0.09, and with a mean phonon of 39 meV the length √(ħ/2mω) is 21.6 Å. The polaron is bound by 3.5 meV, and its mass is 0.20. With the band's anisotropy, the coupling adds to the polaron's mass, to first order, as α = 0.11 would in a round band. By direction and band, the masses run from about 0.076 to 1.3 or more, so one mass stands for them only roughly. None of these numbers for the electrons counts as a value, since in r²SCAN another valley at Γ, or a flat stretch of the band, lies within 0.05 eV of their edge, and the model leaves that out.", "Holes, at Γ: the conductivity mass is 0.31, and α uses ⟨√m⟩² = 0.30. Summed over the polar modes, α is 0.11, and with a mean phonon of 39 meV the length √(ħ/2mω) is 17.9 Å. The polaron is bound by 4.2 meV, and its mass is 0.32. With the band's anisotropy, the coupling adds to the polaron's mass, to first order, as α = 0.12 would in a round band. By direction and band, the masses run from about 0.070 to 0.50 or more, so one mass stands for them only roughly.", "Each band within 0.12 eV of an edge is calculated out to 0.4 Å⁻¹ from it, and interpolated smoothly between the calculated directions. The conductivity mass is from the carriers' mean squared speed in those bands, by Boltzmann's weights. Their kT is set to two fifths of the phonons' energy, so that a parabolic band's current would be carried at that energy.", "For the coupling and the range of masses, a band is taken as a parabola in each direction, which understates α and the polaron's mass where it flattens further out. Where it doesn't reach the phonons' energy, the parabola is fitted where it comes nearest to that, and is rough. In the coupling, a split-off band counts by its Boltzmann factor at 300 K, or is left out if it's over 0.04 eV away and flat in some direction. A polaron's mass is the conductivity mass times the factor that Feynman's whole solution gives for the ellipsoid that best fits its band.", "With so narrow a calculated gap, ε∞ and a light band's mass can be far off, and the polarons' values with them."]}, "run_times": {"this_property": ["r²SCAN DFPT Γ-point phonons, permittivity and Born charges with their ground state (8 atoms, 147 k-points, 9×9×9 k-mesh for the density and further k-points of its own for the field's response): 66 s on 16 vCPUs (AMD EPYC).", "r²SCAN single point with band energies, 5 runs (8 atoms, 75 k-points): from 7 s (bands at 3 k-points) to 1.8 min (bands at 169 k-points) on 4 vCPUs, summing to 2.6 min.", "Together these used 28 vCPU-minutes."]}}